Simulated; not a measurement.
{"formula": "SrHfSb2", "space_group": "R-3m", "property": "electric field gradients and quadrupole couplings", "method": {"name": "r²SCAN+rVV10", "program": "dft", "known_error": "In our tests on 74 crystals, 83 quadrupole couplings of various elements lay typically 10% from the measured ones, and within 25% four times in five, though small ones can be far off."}, "notes": ["The gradients are for atoms at rest. Vzz is the tensor's principal value of largest size. A coupling is the size of eQVzz/h, for the isotope's tabulated quadrupole moment Q (Stone, IAEA, INDC(NDS)-0833, 2021).", "Spin–orbit coupling is left out, which can move the gradients at and beside Hf and Sb. In our tests it moved some heavy elements' by next to nothing, and Bi's in Bi₂Se₃ by over half."], "caution": "Some of these results are doubtful; see the notes after them.", "structure": {"cell": {"a": 4.268, "c": 22.553}, "sites": [["Sr", "3a", 0, 0, 0], ["Hf", "3b", 0, 0, 0.5], ["Sb", "6c", 0, 0, 0.2375]], "relaxed_in": "r²SCAN+rVV10", "starting_structure": "a calculated one from the Alexandria database"}, "values": {"sites": {"Sr": {"Vzz_1e21_V_per_m2": -0.15, "asymmetry": 0.0, "isotope": "87Sr", "quadrupole_coupling_size_MHz": 1.12, "highest_NQR_line_MHz": 0.186}, "Hf": {"Vzz_1e21_V_per_m2": -5.89, "asymmetry": 0.0, "isotope": "177Hf", "quadrupole_coupling_size_MHz": 480, "highest_NQR_line_MHz": 103}, "Sb": {"Vzz_1e21_V_per_m2": -3.13, "asymmetry": 0.0, "Vzz_axis": "along c", "isotope": "121Sb", "quadrupole_coupling_size_MHz": 41.1, "highest_NQR_line_MHz": 12.3}}}, "ground_state": {"method": "r²SCAN+rVV10", "program": "dft", "energy_above_hull_meV_per_atom": 0, "magnetic_order": "none"}, "notes_on_the_results": {"notes": ["By Löwdin's projections, Sb's p orbital along the axis of Vzz holds 1.31 electrons, and the two across it 1.28 each on average. These counts move charge from anions to cations, so they compare only between sites with like neighbours, and to about 0.03 electron. In our tests an imbalance of under 0.2 electron followed the gradient poorly.", "At Sr and Hf, a coarser mesh of k-points may change the gradient by up to a quarter, or by 0.04 × 10²¹ V/m² where it is small."]}, "run_times": {"this_property": ["r²SCAN+rVV10 single point with electric field gradients, 2 runs (4 atoms): 10 s (4,000 k-points) and 35 s (8,788 k-points) on 16 vCPUs (AMD EPYC).", "r²SCAN+rVV10 single point (4 atoms, 2,048 k-points): 29 s on 4 vCPUs (AMD EPYC).", "Together these used 14 vCPU-minutes."]}}